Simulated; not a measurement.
{"material": "amorphous SiO₂/largely crystalline HfO₂ with an oxide layer of 75% Y and 25% La", "family": "dipole layers between amorphous silica and largely crystalline hafnia", "design": {"dopant": "Y", "codopant": "La", "share": 25}, "added_cations_1e14_per_cm2": {"La": 1.81, "Y": 5.44}, "method": "Learned potentials made this structure. NEP89 quenched the two films, and PET-MAD relaxed them, and then, with every mass set to 25 u, melted the middle of the stack at 5000 K, held it at 3200 K for 4.5 ps, cooled it to 1400 K in 9 ps and then to 100 K, and relaxed it. r²SCAN at 500 eV (PAW, Γ point, dipole correction) then relaxed it for up to 12 steps, towards 0.12 eV/Å. Atoms tagged 0 stayed where the potentials put them, and those tagged 2 moved as one body. The undoped stacks' and crystalline oxides' values were calculated beforehand in the DFT code, with the same PAW files. A threshold shift is the vacuum step of a blank, which is the same stack with a layer of HfO₂, less this stack's.", "check_against_measurements": "This method missed its check: for six elements, differences between mean shifts were 0.32 V off, where 0.25 was allowed and predicting no change gives 0.44. That supports a large change's direction, and not its size. The other quantities are unchecked. Measured with Y alone, in other stacks: −0.14 V for 0.1 nm of its oxide, and −0.22 V for 0.7 nm (Zheng et al., IEEE Transactions on Electron Devices, 2022).", "limits": "There is no silicon channel, gate metal or fixed charge, and the layer was put at the interface by hand. The potentials have no explicit long-range electrostatics. PET-MAD's energies favour large dipoles more than r²SCAN's do, so it probably exaggerates differences between layers. The slab's free faces can set its gap. The melt's height is fixed by an assumed volume for each oxide, which the added thickness mostly repeats.", "note": "This is one small glass. Its step scatters from glass to glass by 0.6 to 1.2 V, depending on the layer, so only the mean of many is a prediction. A state's shares are as the DFT code divides it among the atoms, and another division would give other shares.", "zero_of_the_shifts": "The blank only adds HfO₂ to HfO₂, which should shift nothing, yet its vacuum step lies 0.26 ± 0.05 V from that of the stack with no layer, for an unknown cause. So the zero of these shifts is unsure by about that much, and those from the blank were mostly more negative than the measured ones.", "threshold_shift_of_all_cells_V": {"mean": -0.357, "standard_error": 0.072, "cells": 128, "mean_from_the_stack_with_no_layer": -0.092}, "r2SCAN": {"vacuum_step_hafnia_less_silica_eV": -0.674, "slab_gap_eV": 4.448, "highest_filled_state_shares": {"O": 0.96, "Si": 0.01, "Hf": 0.01, "Y": 0.01, "La": 0.01}, "lowest_empty_state_shares": {"O": 0.57, "Si": 0.1, "Hf": 0.19, "Y": 0.08, "La": 0.07}, "threshold_shift_V": -0.885, "largest_force_left_eV_per_angstrom": 0.116, "dopants": {"La": {"effective_coordination_number": 4.85, "oxygen_bond_angstrom": 2.419, "share_of_its_oxygens_on_Si": 0.58, "share_of_its_oxygens_on_Hf": 0.5}, "Y": {"effective_coordination_number": 5.29, "oxygen_bond_angstrom": 2.276, "share_of_its_oxygens_on_Si": 0.39, "share_of_its_oxygens_on_Hf": 0.58}}, "Si_O_Si_bridges": 41, "oxygens_on_one_Si": 14, "O_O_bonds": 0}, "structure_from_the_learned_potentials": {"cell_angstrom": [10.5, 10.5, 29.0], "elements": "O O Si O O O O Si Si O O Si O O O Si O O Si Si Si O O Si O O O Si O O Si Si O O O O O Si Si O O O Si Si O O Si O O Si O O O O O O O O O Si O Si Si O O O O Si Si O O Si O Hf O Hf O Hf Hf O O Hf Hf O O O O Hf O O O O O O O Hf O Hf O Hf O Hf O O Hf O O Hf O O O Hf O Hf O O O O O Hf O O O Hf O O O O Hf Hf O Hf Hf Hf O O O Hf O O O O O Hf O Y Y Y O O O O Y Y O O La O O O Y O La O", "tags": "01110100010100111001001000001100110001001010111011101010000110101111011111221112112122221122211211111212211122222222111112111212122112122221122211111111111111111111", "positions_angstrom": [[2.293, 9.936, 7.04], [7.945, 0.443, 9.554], [6.01, 7.921, 11.601], [2.812, 5.566, 10.53], [10.026, 10.475, 7.245], [7.862, 2.344, 11.334], [7.614, 9.796, 5.936], [3.198, 8.731, 6.446], [0.568, 2.601, 8.513], [1.842, 1.212, 11.342], [9.346, 1.275, 5.148], [2.7, 2.551, 11.805], [1.461, 1.271, 8.521], [9.196, 4.045, 5.28], [4.938, 8.682, 12.464], [6.708, 6.08, 9.601], [8.277, 9.978, 18.314], [6.15, 9.936, 8.092], [1.002, 10.329, 7.94], [7.169, 3.799, 11.818], [3.392, 6.002, 7.322], [3.493, 7.612, 7.598], [5.648, 8.511, 16.646], [0.441, 7.893, 5.645], [5.853, 1.203, 6.13], [0.282, 7.858, 7.287], [1.754, 5.787, 7.388], [6.083, 5.442, 6.587], [8.091, 6.846, 9.695], [5.429, 0.327, 10.553], [0.398, 6.431, 8.097], [9.341, 2.633, 6.069], [6.778, 4.664, 10.451], [3.524, 3.033, 10.459], [2.081, 8.043, 5.374], [0.166, 2.857, 6.971], [4.703, 9.292, 5.964], [2.946, 4.271, 9.565], [6.062, 10.117, 6.476], [10.09, 9.16, 5.064], [1.206, 6.531, 12.413], [6.029, 2.026, 8.591], [0.658, 7.917, 13.023], [9.2, 10.286, 5.84], [0.832, 9.691, 9.525], [1.457, 3.801, 9.095], [0.905, 10.453, 11.05], [9.614, 5.577, 7.502], [9.837, 0.419, 11.225], [2.377, 5.465, 12.093], [9.779, 2.42, 9.483], [6.267, 6.156, 8.03], [3.606, 5.718, 13.097], [4.55, 5.86, 6.121], [0.885, 7.993, 14.587], [10.116, 6.56, 5.134], [7.469, 5.895, 5.814], [5.995, 3.833, 6.591], [8.076, 2.392, 7.049], [6.305, 0.556, 9.267], [3.597, 2.148, 13.068], [9.087, 5.544, 5.925], [8.856, 1.481, 10.406], [3.85, 4.76, 8.292], [7.585, 2.95, 15.619], [1.132, 9.222, 12.093], [5.592, 7.05, 10.339], [7.993, 8.208, 12.933], [6.465, 2.39, 7.073], [6.886, 6.971, 12.727], [0.327, 6.803, 9.616], [7.987, 1.534, 16.371], [6.458, 1.994, 20.072], [8.151, 0.776, 19.831], [4.643, 0.575, 21.926], [8.135, 1.836, 23.505], [7.424, 8.919, 11.503], [1.181, 5.998, 19.694], [6.41, 3.39, 18.597], [6.381, 2.988, 23.934], [2.704, 4.665, 15.839], [4.652, 0.222, 16.44], [9.881, 4.422, 22.403], [6.318, 4.625, 20.268], [4.642, 5.824, 21.921], [9.888, 0.546, 23.879], [1.131, 0.58, 21.922], [4.637, 7.084, 23.502], [9.858, 2.006, 19.995], [6.66, 0.636, 16.302], [9.89, 8.237, 23.932], [8.138, 8.552, 22.119], [4.639, 8.551, 22.114], [6.469, 9.934, 20.217], [0.907, 2.164, 17.917], [4.635, 1.836, 23.505], [8.138, 2.059, 17.998], [4.577, 5.802, 19.791], [2.738, 9.917, 20.222], [7.874, 4.696, 14.738], [9.53, 5.418, 15.458], [1.132, 1.837, 23.504], [3.047, 7.105, 19.344], [1.132, 3.304, 22.113], [1.134, 7.087, 23.499], [0.893, 4.825, 18.043], [4.754, 10.124, 14.578], [9.874, 3.451, 18.555], [6.391, 0.546, 23.877], [4.634, 3.298, 22.11], [2.884, 5.795, 23.864], [9.887, 9.674, 22.406], [8.13, 5.83, 21.922], [2.883, 4.417, 22.4], [8.132, 3.303, 22.115], [1.126, 5.828, 21.919], [2.914, 1.926, 19.702], [2.807, 4.737, 20.256], [4.792, 4.608, 18.185], [9.875, 8.646, 18.685], [6.024, 7.19, 19.478], [2.885, 8.234, 23.93], [10.015, 4.64, 20.208], [4.67, 0.878, 19.809], [6.063, 5.53, 14.983], [6.385, 5.795, 23.878], [1.0, 7.523, 17.882], [6.385, 8.236, 23.936], [2.682, 8.869, 18.42], [6.39, 9.67, 22.408], [8.143, 0.579, 21.924], [1.15, 0.952, 19.791], [6.587, 8.737, 18.34], [6.383, 4.421, 22.405], [9.416, 0.99, 15.898], [9.882, 2.988, 23.932], [2.885, 0.545, 23.873], [8.136, 7.084, 23.506], [2.884, 2.986, 23.93], [4.603, 9.875, 18.448], [9.878, 9.954, 20.303], [1.137, 8.554, 22.108], [9.881, 5.796, 23.874], [2.888, 9.67, 22.405], [3.19, 1.664, 16.144], [8.097, 6.089, 19.73], [0.979, 6.092, 16.011], [4.328, 4.19, 14.334], [4.984, 1.965, 18.016], [8.25, 4.504, 12.798], [0.959, 10.064, 18.265], [8.276, 7.548, 18.1], [5.536, 7.927, 14.603], [2.932, 3.302, 17.678], [10.077, 7.243, 20.061], [1.84, 3.889, 12.263], [1.164, 0.524, 16.017], [5.949, 3.327, 12.778], [8.119, 4.503, 18.233], [7.549, 8.912, 14.258], [9.4, 8.305, 10.139], [2.902, 9.477, 16.556], [5.533, 0.733, 12.765], [9.536, 7.898, 12.53]]}, "structure_after_r2SCAN": {"cell_angstrom": [10.5, 10.5, 29.0], "elements": "O O Si O O O O Si Si O O Si O O O Si O O Si Si Si O O Si O O O Si O O Si Si O O O O O Si Si O O O Si Si O O Si O O Si O O O O O O O O O Si O Si Si O O O O Si Si O O Si O Hf O Hf O Hf Hf O O Hf Hf O O O O Hf O O O O O O O Hf O Hf O Hf O Hf O O Hf O O Hf O O O Hf O Hf O O O O O Hf O O O Hf O O O O Hf Hf O Hf Hf Hf O O O Hf O O O O O Hf O Y Y Y O O O O Y Y O O La O O O Y O La O", "tags": "01110100010100111001001000001100110001001010111011101010000110101111011111221112112122221122211211111212211122222222111112111212122112122221122211111111111111111111", "positions_angstrom": [[2.293, 9.936, 7.04], [7.973, 0.417, 9.516], [6.005, 7.801, 11.509], [2.762, 5.596, 10.523], [10.026, 10.475, 7.245], [7.872, 2.274, 11.342], [7.614, 9.796, 5.936], [3.198, 8.731, 6.446], [0.568, 2.601, 8.513], [1.845, 1.254, 11.383], [9.346, 1.275, 5.148], [2.802, 2.558, 11.793], [1.461, 1.271, 8.521], [9.196, 4.045, 5.28], [4.896, 8.579, 12.285], [6.762, 5.971, 9.559], [7.884, 9.876, 18.006], [6.15, 9.936, 8.092], [1.002, 10.329, 7.94], [7.288, 3.801, 11.704], [3.392, 6.002, 7.322], [3.493, 7.612, 7.598], [5.485, 8.673, 16.321], [0.441, 7.893, 5.645], [5.853, 1.203, 6.13], [0.282, 7.858, 7.287], [1.754, 5.787, 7.388], [6.083, 5.442, 6.587], [8.116, 6.779, 9.67], [5.491, 0.373, 10.592], [0.398, 6.431, 8.097], [9.341, 2.633, 6.069], [6.849, 4.506, 10.274], [3.526, 3.056, 10.409], [2.081, 8.043, 5.374], [0.166, 2.857, 6.971], [4.703, 9.292, 5.964], [2.92, 4.299, 9.558], [6.062, 10.117, 6.476], [10.09, 9.16, 5.064], [1.159, 6.543, 12.488], [6.029, 2.026, 8.591], [0.59, 7.979, 12.972], [9.2, 10.286, 5.84], [0.845, 9.697, 9.513], [1.435, 3.815, 9.096], [0.937, 10.476, 11.028], [9.614, 5.577, 7.502], [9.86, 0.416, 11.212], [2.393, 5.548, 12.103], [9.777, 2.416, 9.476], [6.267, 6.156, 8.03], [3.624, 5.919, 13.075], [4.55, 5.86, 6.121], [0.695, 8.171, 14.537], [10.116, 6.56, 5.134], [7.469, 5.895, 5.814], [5.995, 3.833, 6.591], [8.076, 2.392, 7.049], [6.315, 0.561, 9.276], [3.799, 2.179, 12.972], [9.087, 5.544, 5.925], [8.867, 1.453, 10.384], [3.85, 4.76, 8.292], [7.786, 3.087, 15.312], [1.164, 9.238, 12.059], [5.596, 6.825, 10.341], [7.929, 8.27, 12.854], [6.465, 2.39, 7.073], [6.901, 6.953, 12.74], [0.325, 6.83, 9.61], [7.713, 1.573, 15.94], [6.085, 1.875, 19.77], [7.781, 0.674, 19.519], [4.265, 0.474, 21.618], [7.757, 1.736, 23.197], [7.375, 8.808, 11.344], [0.801, 5.872, 19.388], [6.033, 3.257, 18.294], [6.003, 2.887, 23.626], [2.467, 4.588, 15.584], [4.329, 0.124, 16.151], [9.503, 4.321, 22.095], [5.939, 4.494, 19.963], [4.264, 5.724, 21.613], [9.51, 0.445, 23.571], [0.754, 0.479, 21.614], [4.259, 6.983, 23.194], [9.45, 1.909, 19.673], [6.236, 1.0, 15.539], [9.512, 8.136, 23.624], [7.76, 8.452, 21.811], [4.262, 8.45, 21.806], [6.107, 9.814, 19.932], [0.509, 2.037, 17.641], [4.258, 1.736, 23.197], [7.721, 1.92, 17.616], [4.193, 5.641, 19.484], [2.379, 9.828, 19.933], [7.693, 4.812, 14.373], [9.271, 5.683, 15.107], [0.754, 1.736, 23.196], [2.685, 6.962, 19.035], [0.754, 3.203, 21.804], [0.756, 6.987, 23.191], [0.515, 4.713, 17.702], [4.361, 9.98, 14.303], [9.498, 3.343, 18.224], [6.014, 0.445, 23.569], [4.257, 3.198, 21.802], [2.506, 5.694, 23.556], [9.51, 9.573, 22.098], [7.753, 5.729, 21.614], [2.505, 4.317, 22.092], [7.754, 3.202, 21.806], [0.748, 5.727, 21.611], [2.548, 1.806, 19.363], [2.414, 4.614, 19.951], [4.408, 4.43, 17.882], [9.502, 8.522, 18.392], [5.62, 7.029, 19.148], [2.507, 8.134, 23.622], [9.653, 4.526, 19.879], [4.286, 0.756, 19.512], [5.862, 5.565, 14.893], [6.008, 5.694, 23.57], [0.64, 7.408, 17.615], [6.007, 8.135, 23.628], [2.336, 8.742, 18.165], [6.013, 9.569, 22.1], [7.765, 0.478, 21.616], [0.76, 0.849, 19.466], [6.229, 8.626, 18.123], [6.006, 4.32, 22.097], [9.058, 0.784, 15.566], [9.505, 2.888, 23.624], [2.507, 0.444, 23.565], [7.759, 6.984, 23.198], [2.506, 2.885, 23.622], [4.253, 9.737, 18.19], [9.509, 9.857, 19.983], [0.759, 8.453, 21.8], [9.504, 5.695, 23.566], [2.51, 9.569, 22.097], [2.749, 1.448, 15.881], [7.721, 5.957, 19.43], [0.74, 6.047, 15.768], [4.227, 4.208, 14.222], [4.656, 1.784, 17.679], [8.438, 4.591, 12.504], [0.616, 9.929, 17.963], [7.899, 7.433, 17.844], [5.24, 7.803, 14.386], [2.528, 3.132, 17.339], [9.712, 7.135, 19.77], [2.016, 3.929, 12.349], [0.802, 0.206, 15.65], [6.137, 3.584, 12.826], [7.733, 4.372, 17.95], [7.328, 9.136, 14.007], [9.351, 8.318, 10.057], [2.648, 9.252, 16.302], [5.682, 0.583, 12.883], [9.488, 8.002, 12.456]]}, "run_times": ["melt and quench of 2 cells with the learned potential PET-MAD, 64 runs (164 atoms): 2,254 to 5,238 s each on 4 vCPUs (AMD EPYC, Intel Xeon).", "r²SCAN relaxation, 128 runs (164 atoms): 128 to 759 s each on 16 vCPUs (AMD EPYC, Intel Xeon).", "HSE06 single point, 4 runs (164 atoms): 476 to 512 s each on 16 vCPUs (AMD EPYC)."]}